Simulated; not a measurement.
{"formula": "K2AgVS4", "space_group": "Fddd", "property": "an insulator's gap by self-consistent GW, the same whatever the starting functional", "method": {"name": "QSGW, starting from the crystal as relaxed in r²SCAN+rVV10", "program": "VASP 6.6.1; our DFT code", "as_run": ["QSGW, by VASP on top of our DFT code's G₀W₀, on the structure that r²SCAN+rVV10 relaxed in our DFT code, without spin–orbit coupling or phonons. Starting from HSE06, the levels and orbitals are iterated in both G and the screening."], "by_quantity": ["band gap, least direct gap: QSGW"], "in_general": "Quasiparticle self-consistent GW iterates the levels and orbitals until they reproduce themselves, so it doesn't depend on the starting functional. Its screening lacks the attraction between electrons and holes and is too weak, so its gaps were 0.55 eV wider than measured ones on average over 154 crystals (Großmann and colleagues, 2025). Spin–orbit coupling and phonons, which both narrow gaps, are left out. Our DFT code calculates the first step and VASP the further cycles. Our own scripts extrapolate the first step in plane waves and k-points, add the cycles' change, corrected for their coarse mesh, and interpolate onto denser bands."}, "notes": ["QSGW, by VASP on top of our DFT code's G₀W₀, on the structure that r²SCAN+rVV10 relaxed in our DFT code, without spin–orbit coupling or phonons. Starting from HSE06, the levels and orbitals are iterated in both G and the screening."], "values": {"band_gap_by_QSGW_in_eV": 2.85, "least_direct_gap_by_QSGW_in_eV": 2.98}, "structure": {"origin_choice": 2, "cell": {"a": 5.765, "b": 12.811, "c": 21.943}, "sites": [["K", "16g", 0.125, 0.125, 0.443], ["Ag", "8a", 0.125, 0.125, 0.125], ["V", "8b", 0.125, 0.125, 0.625], ["S", "32h", 0.0787, 0.2733, 0.9332]], "relaxed_in": "r²SCAN+rVV10", "starting_structure": "a measured one from the Crystallography Open Database"}, "notes_on_the_results": {"notes": ["Band gap by QSGW: 2.85 eV, indirect, from a point near k = (0.49, 0, 0) to Γ. The least direct gap is 2.98 eV, at a point near k = (0.47, 0, 0). Here k is in the reciprocal axes of the conventional cell.", "Between the two edge states HSE06 gives a gap of 2.32 eV, one step of GW from it gives 2.83 and QSGW gives 2.85."], "on_the_method": {"caveats": ["The numerical error is about ±0.22 eV, its largest part from the wide broadening with which the cycles were run."], "uncertainty_of_the_calculation": {"band gap": "0.22 eV"}}}, "run_times": {"this_calculation": ["Our DFT code, G₀W₀@HSE06 quasiparticle energies with their ground state, 2 runs (16 atoms, 994 bands, 100 eV screening cutoff): 31 s (9 k-points) and 66 s (15 k-points) on 16 vCPUs (Intel Xeon).", "Our DFT code, G₀W₀@r²SCAN quasiparticle energies with their ground state, 2 runs (16 atoms, 3 k-points): 22 s (994 bands, 100 eV screening cutoff) and 43 s (1,064 bands, 105 eV screening cutoff) on 4 vCPUs (AMD EPYC).", "Our DFT code, G₀W₀@r²SCAN quasiparticle energies with their ground state (16 atoms, 3 k-points, 2,024 bands, 165 eV screening cutoff): 21 s on 16 vCPUs (AMD EPYC).", "Our DFT code, G₀W₀@r²SCAN quasiparticle energies with their ground state (16 atoms, 3 k-points, 3,931 bands, 260 eV screening cutoff): 57 s on 60 vCPUs (AMD EPYC).", "Our DFT code, r²SCAN+rVV10 single point with band energies (16 atoms, 32 k-points, bands at 5 k-points): 10 s on 4 vCPUs (AMD EPYC)."]}}